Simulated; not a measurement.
{"formula": "La3ZnSn3", "space_group": "C2/m", "property": "plasma frequency and Fermi velocity", "method": {"name": "r²SCAN", "program": "The DFT code and BoltzTraP2 26.3.1", "known_error": "In our tests on 28 metals, its plasma frequencies missed the measured ones by 13% in the median and were mostly too high, most of all in the magnets Fe and FeSn, at 1.7 and 2.6 times the measured."}, "notes": ["BoltzTraP2 interpolated the bands from 1009 irreducible k-points. The sums over the Fermi surface are at 300 K, without spin–orbit coupling. The plasma frequency is Drude's, unscreened. All electrons are taken to have one mean free path λ, which isn't calculated. Correlations that make electrons heavier are left out.", "These are the figures of the magnetic order that is given, and can change much with that order."], "caution": "The crystal's structure or ground state is in some doubt; see the notes after the results.", "values": {"plasma_frequency_eV": 1.73, "rms_fermi_velocity_1e5_m_per_s": 2.37, "resistivity_times_mean_free_path_1e-16_ohm_m2": 42.4, "lowest_plasma_frequency_eV": 1.23, "highest_plasma_frequency_eV": 2.19, "resistivity_times_mean_free_path_along_best_axis_1e-16_ohm_m2": 28.5, "resistivity_times_mean_free_path_along_worst_axis_1e-16_ohm_m2": 79.0, "spin_polarisation_of_current_percent": -9}, "structure": {"cell": {"a": 11.995, "b": 4.675, "c": 15.487, "beta": 108.88}, "sites": [["La", "4i", 0.0254, 0, 0.3851], ["La", "4i", 0.0998, 0, 0.9191], ["La", "4i", 0.2411, 0, 0.2303], ["Zn", "4i", 0.2751, 0, 0.6101], ["Sn", "4i", 0.3475, 0, 0.4519], ["Sn", "4i", 0.3772, 0, 0.9239], ["Sn", "4i", 0.4741, 0, 0.7662]], "relaxed_in": "r²SCAN", "starting_structure": "a calculated one from the Alexandria database"}, "ground_state": {"method": "r²SCAN", "program": "dft", "energy_above_hull_meV_per_atom": 48, "magnetic_order": "ferromagnetic", "kind_of_order_is_decided_in_this_method": false}, "notes_on_the_results": {"notes": ["The plasma frequency is 2.19 eV at 5° from the normal to the ab plane, 1.62 at 5° from a and 1.23 along b, with a root mean square of 1.73.", "The resistivity times λ is 28.5 × 10⁻¹⁶ Ω m² at 8° from the normal to the ab plane, 43.5 at 8° from a and 79.0 along b, with a harmonic mean of 42.4.", "The mean plasma frequency is 1.17 eV for the majority spin and 1.27 eV for the minority spin, which add in squares. In these sums the two spins have 0.28 and 0.31 states per eV and atom, with root-mean-square velocities of 2.32 and 2.41 × 10⁵ m/s. With one relaxation time, the current's spin polarisation is 9%, in favour of the minority spin.", "The remaining notes are on the crystal's structure and ground state.", "The magnetic order is undecided, since a rougher run with opposed spins, which are slight within the atomic spheres, ended near or below parallel spins and wasn't followed up. DFT often gives a metal weak moments that the real one lacks, so this one's may not be real."]}, "run_times": {"this_property": ["r²SCAN single point with band energies, 8 runs (14 atoms, 288 k-points, spin-polarised): from 89 s (bands at 58 k-points) to 2.6 min (bands at 431 k-points) on 16 vCPUs (AMD EPYC), summing to 18 min.", "BoltzTraP2, band interpolation and Boltzmann transport, 4 runs (14 atoms): from 3 s (13 bands, 58 irreducible k-points) to 6 s (15 bands, 1,009 irreducible k-points) on 4 vCPUs (AMD EPYC), summing to 18 s.", "Together these used 4.8 vCPU-hours."]}}